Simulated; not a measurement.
{"formula": "Sr3Ti2O7", "space_group": "I4/mmm", "property": "formation and cohesive energy", "units": {"formation energy": "eV per atom", "cohesive energy": "eV per atom"}, "notes": ["The measured volume is a single paper's, mostly at room temperature, and other papers' can differ from it by 1 or 2%.", "These energies are for 0 K, without zero-point motion, and without spin–orbit coupling unless their method names it.", "The starting structure is a measured one from the Crystallography Open Database, with 12 atoms in the primitive cell.", "A method without structure_from relaxed the crystal itself. Its time sums all of its runs on this crystal, with any search of magnetic orders. A method with structure_from starts from that ground state, whose runs its time leaves out, and so does one with relaxed_again_from, which then relaxes the crystal by its own method. Runs on elements and free atoms, which many crystals share, are mostly left out too. Machines differ, so like runs' times can differ severalfold. K-points are counted before symmetry."], "calculated": {"the local density approximation": [{"method": "LDA", "program": "our DFT code", "notes": ["Its PAW files were made for PBE, and in tests two programs' LDA formation energies typically differed by 0.01 eV per atom, and by 0.02 in oxides."], "values": {"formation energy": -3.487}, "volume_above_measured_percent": -4.5, "vCPU_hours": 0.036, "longest_run": "Our DFT code, LDA single point with band energies (12 atoms, 72 k-points, bands at 62 k-points): 8 s on 4 vCPUs (AMD EPYC)"}], "GGAs": [{"method": "BLYP", "program": "our DFT code", "values": {"formation energy": -3.219}, "volume_above_measured_percent": 5.0, "vCPU_hours": 0.033, "longest_run": "Our DFT code, BLYP relaxation (12 atoms, 64 k-points, 7 steps): 7 s on 4 vCPUs (Intel Xeon)"}, {"method": "PBE", "program": "VASP 6.6.1", "values": {"formation energy": -3.092}, "volume_above_measured_percent": 2.1}, {"method": "PBE", "program": "our DFT code", "values": {"formation energy": -3.089}, "volume_above_measured_percent": 2.1, "vCPU_hours": 0.034, "longest_run": "Our DFT code, PBE relaxation (12 atoms, 64 k-points, 7 steps): 7 s on 4 vCPUs (Intel Xeon)"}, {"method": "PBEsol", "program": "our DFT code", "values": {"formation energy": -3.2}, "volume_above_measured_percent": -1.6, "vCPU_hours": 0.032, "longest_run": "Our DFT code, PBEsol relaxation (12 atoms, 64 k-points, 6 steps): 6 s on 4 vCPUs (Intel Xeon)"}, {"method": "PBEsol", "program": "VASP 6.6.1", "values": {"formation energy": -3.208}, "volume_above_measured_percent": -1.5}, {"method": "revPBE", "program": "our DFT code", "values": {"formation energy": -2.918}, "volume_above_measured_percent": 4.3, "vCPU_hours": 0.036, "longest_run": "Our DFT code, revPBE relaxation (12 atoms, 64 k-points, 7 steps): 8 s on 4 vCPUs (AMD EPYC)", "notes_on_the_results": {"notes": ["Its formation energy is from fcc Sr (space group Fm-3m, ferromagnetic in revPBE, unlike the real metal), hcp Ti (space group P6_3/mmc) and O₂ molecules."]}}, {"method": "RPBE", "program": "our DFT code", "values": {"formation energy": -2.897}, "volume_above_measured_percent": 5.1, "vCPU_hours": 0.036, "longest_run": "Our DFT code, RPBE single point (12 atoms, 256 k-points): 8 s on 4 vCPUs (AMD EPYC)", "notes_on_the_results": {"notes": ["Its formation energy is from fcc Sr (space group Fm-3m, ferromagnetic in RPBE, unlike the real metal), hcp Ti (space group P6_3/mmc) and O₂ molecules."]}}], "GGAs with dispersion forces": [{"method": "BEEF-vdW", "program": "VASP 6.6.1", "values": {"formation energy": -3.146}, "volume_above_measured_percent": 3.2}, {"method": "optB86b-vdW", "program": "VASP 6.6.1", "values": {"formation energy": -3.34}, "volume_above_measured_percent": -0.1}, {"method": "optB88-vdW", "program": "VASP 6.6.1", "values": {"formation energy": -3.428}, "volume_above_measured_percent": 0.8}, {"method": "PBE+D3", "program": "our DFT code", "values": {"formation energy": -3.187}, "volume_above_measured_percent": -0.1, "vCPU_hours": 0.033, "longest_run": "Our DFT code, PBE+D3 relaxation (12 atoms, 64 k-points, 5 steps): 6 s on 4 vCPUs (Intel Xeon)"}, {"method": "rev-vdW-DF2", "program": "VASP 6.6.1", "values": {"formation energy": -3.321}, "volume_above_measured_percent": 0.1}, {"method": "revPBE+D3", "program": "our DFT code", "values": {"formation energy": -3.103}, "volume_above_measured_percent": 0.0, "vCPU_hours": 0.037, "longest_run": "Our DFT code, revPBE+D3 relaxation (12 atoms, 64 k-points, 5 steps): 7 s on 4 vCPUs (AMD EPYC)"}, {"method": "rVV10", "program": "VASP 6.6.1", "values": {"formation energy": -3.332}, "volume_above_measured_percent": 2.7}, {"method": "vdW-DF-cx", "program": "VASP 6.6.1", "values": {"formation energy": -3.287}, "volume_above_measured_percent": -0.9}, {"method": "vdW-DF2", "program": "VASP 6.6.1", "values": {"formation energy": -3.448}, "volume_above_measured_percent": 6.4}, {"method": "vdW-DF3-opt2", "program": "VASP 6.6.1", "values": {"formation energy": -3.36}, "volume_above_measured_percent": -0.3}], "meta-GGAs": [{"method": "LAK", "program": "VASP 6.6.1", "values": {"formation energy": -3.39}, "volume_above_measured_percent": 2.2, "notes_on_the_results": {"notes": ["Its formation energy is from fcc Sr (space group Fm-3m), ω-Ti (space group P6/mmm, ferrimagnetic in LAK, unlike the real metal; LAK puts this form 16 meV per atom lower than hcp Ti) and O₂ molecules."]}}, {"method": "MS2", "program": "VASP 6.6.1", "values": {"formation energy": -3.217}, "volume_above_measured_percent": -0.3}, {"method": "revTPSS", "program": "VASP 6.6.1", "notes": ["In our tests this functional took one or more elements, which it isn't run on, to energies that seem too low by over 0.1 eV per atom. A compound could do the same."], "values": {"formation energy": -3.175}, "volume_above_measured_percent": 0.5}, {"method": "r²SCAN", "program": "our DFT code", "notes": ["Its formation energy is from fcc Sr (space group Fm-3m, ferromagnetic in r²SCAN, unlike the real metal; the moments lower it by about 8 meV per atom), ω-Ti (space group P6/mmm, lower in r²SCAN than its usual form) and O₂ molecules."], "values": {"formation energy": -3.395, "cohesive energy": 6.28}, "volume_above_measured_percent": -0.1, "vCPU_hours": 0.038, "longest_run": "Our DFT code, r²SCAN single point with band energies (12 atoms, 64 k-points, bands at 56 k-points): 8 s on 4 vCPUs (AMD EPYC)"}, {"method": "r²SCAN", "program": "VASP 6.6.1", "notes": ["Its formation energy is from fcc Sr (space group Fm-3m, ferromagnetic in r²SCAN, unlike the real metal; the moments lower it by about 8 meV per atom), ω-Ti (space group P6/mmm, lower in r²SCAN than its usual form) and O₂ molecules."], "values": {"formation energy": -3.408, "cohesive energy": 6.27}, "volume_above_measured_percent": -0.1}, {"method": "r²SCAN", "program": "ABINIT 10.8.3", "notes": ["Its formation energy is from fcc Sr (space group Fm-3m, ferromagnetic in r²SCAN, unlike the real metal; the moments lower it by about 8 meV per atom), ω-Ti (space group P6/mmm, lower in r²SCAN than its usual form) and O₂ molecules.", "With this program's PAW files, the formation energies of some oxides, nitrides and fluorides lay 0.04 to 0.07 eV per atom from another program's in tests."], "values": {"formation energy": -3.389}, "volume_above_measured_percent": 0.1}, {"method": "r²SCAN+D3", "program": "our DFT code", "values": {"formation energy": -3.447}, "volume_above_measured_percent": -1.1, "vCPU_hours": 0.043, "longest_run": "Our DFT code, r²SCAN+D3 single point with band energies (12 atoms, 64 k-points, bands at 56 k-points): 9 s on 4 vCPUs (Intel Xeon)", "notes_on_the_results": {"notes": ["Its formation energy is from fcc Sr (space group Fm-3m, ferromagnetic in r²SCAN+D3, unlike the real metal; the moments lower it by about 8 meV per atom), ω-Ti (space group P6/mmm; r²SCAN+D3 puts this form 22 meV per atom lower than hcp Ti) and O₂ molecules."]}}, {"method": "r²SCAN+D4", "program": "our DFT code", "values": {"formation energy": -3.445}, "volume_above_measured_percent": -0.7, "vCPU_hours": 0.042, "longest_run": "Our DFT code, r²SCAN+D4 relaxation (12 atoms, 64 k-points, 8 steps): 9 s on 4 vCPUs (Intel Xeon)", "notes_on_the_results": {"notes": ["Its formation energy is from fcc Sr (space group Fm-3m, ferromagnetic in r²SCAN+D4, unlike the real metal; the moments lower it by about 8 meV per atom), ω-Ti (space group P6/mmm; r²SCAN+D4 puts this form 18 meV per atom lower than hcp Ti) and O₂ molecules."]}}, {"method": "r²SCAN+rVV10", "program": "our DFT code", "values": {"formation energy": -3.466, "cohesive energy": 6.43}, "volume_above_measured_percent": -1.0, "vCPU_hours": 0.041, "longest_run": "Our DFT code, r²SCAN+rVV10 single point (12 atoms, 256 k-points): 9 s on 4 vCPUs (AMD EPYC)", "notes_on_the_results": {"notes": ["Its formation energy is from fcc Sr (space group Fm-3m, ferromagnetic in r²SCAN+rVV10, unlike the real metal; the moments lower it by about 8 meV per atom), ω-Ti (space group P6/mmm, lower in r²SCAN+rVV10 than its usual form) and O₂ molecules."]}}, {"method": "SCAN", "program": "VASP 6.6.1", "values": {"formation energy": -3.424}, "volume_above_measured_percent": -0.9, "notes_on_the_results": {"notes": ["Its formation energy is from fcc Sr (space group Fm-3m, ferromagnetic in SCAN, unlike the real metal), ω-Ti (space group P6/mmm, ferrimagnetic in SCAN, unlike the real metal; SCAN puts this form 27 meV per atom lower than hcp Ti) and O₂ molecules."]}}], "hybrid functionals": [{"method": "B3LYP", "program": "our DFT code", "values": {}, "volume_above_measured_percent": 1.7, "vCPU_hours": 0.29, "longest_run": "Our DFT code, B3LYP relaxation (12 atoms, 49 k-points, 6 steps): 39 s on 16 vCPUs (AMD EPYC)"}, {"method": "HSE06", "program": "our DFT code", "values": {"formation energy": -3.211}, "volume_above_measured_percent": -0.9, "vCPU_hours": 0.27, "longest_run": "Our DFT code, HSE06 single point with band energies (12 atoms, 64 k-points, bands at 3 k-points): 28 s on 16 vCPUs (Intel Xeon)", "notes_on_the_results": {"notes": ["Its formation energy is from fcc Sr (space group Fm-3m, ferromagnetic in the lowest state that our search found in HSE06, unlike the real metal; the moments lower it by about 5 meV per atom), ω-Ti (space group P6/mmm, ferrimagnetic in the lowest state that our search found in HSE06, unlike the real metal; HSE06 puts this form 38 meV per atom lower than hcp Ti) and O₂ molecules."]}}, {"method": "HSE06", "program": "VASP 6.6.1", "values": {"formation energy": -3.216}, "volume_above_measured_percent": -0.9, "notes_on_the_results": {"notes": ["Its formation energy is from fcc Sr (space group Fm-3m), ω-Ti (space group P6/mmm, antiferromagnetic in the lowest state that our search found in HSE06, unlike the real metal; HSE06 puts this form 54 meV per atom lower than hcp Ti) and O₂ molecules."]}}, {"method": "HSE06+D3", "program": "our DFT code", "values": {"formation energy": -3.336}, "volume_above_measured_percent": -3.7, "vCPU_hours": 0.61, "longest_run": "Our DFT code, HSE06+D3 relaxation (12 atoms, 49 k-points, 9 steps): 94 s on 16 vCPUs (Intel Xeon)", "notes_on_the_results": {"notes": ["Its formation energy is from fcc Sr (space group Fm-3m, ferromagnetic in the lowest state that our search found in HSE06+D3, unlike the real metal; the moments lower it by about 5 meV per atom), ω-Ti (space group P6/mmm, ferrimagnetic in the lowest state that our search found in HSE06+D3, unlike the real metal; HSE06+D3 puts this form 37 meV per atom lower than hcp Ti) and O₂ molecules."]}}, {"method": "HSEsol", "program": "our DFT code", "values": {"formation energy": -3.326}, "volume_above_measured_percent": -3.3, "vCPU_hours": 0.84, "longest_run": "Our DFT code, HSEsol relaxation (12 atoms, 49 k-points, 7 steps): 2.3 min on 16 vCPUs (Intel Xeon)", "notes_on_the_results": {"notes": ["Its formation energy is from fcc Sr (space group Fm-3m, ferromagnetic in the lowest state that our search found in HSEsol, unlike the real metal), ω-Ti (space group P6/mmm, ferrimagnetic in the lowest state that our search found in HSEsol, unlike the real metal; HSEsol puts this form 27 meV per atom lower than hcp Ti) and O₂ molecules."]}}, {"method": "PBE0", "program": "our DFT code", "values": {}, "volume_above_measured_percent": -0.9, "vCPU_hours": 0.28, "longest_run": "Our DFT code, PBE0 relaxation (12 atoms, 49 k-points, 5 steps): 37 s on 16 vCPUs (AMD EPYC)"}, {"method": "r²SCAN0", "program": "our DFT code", "values": {}, "volume_above_measured_percent": -1.9, "vCPU_hours": 0.31, "longest_run": "Our DFT code, r²SCAN0 single point with band energies (12 atoms, 72 k-points, bands at 2 k-points): 30 s on 16 vCPUs (Intel Xeon)", "notes_on_the_results": {"notes": ["Its formation energy is from fcc Sr (space group Fm-3m, ferromagnetic in the lowest state that our search found in r²SCAN0, unlike the real metal), ω-Ti (space group P6/mmm; r²SCAN0 puts this form 25 meV per atom lower than hcp Ti) and O₂ molecules."]}}, {"method": "r²SCANh", "program": "our DFT code", "values": {}, "volume_above_measured_percent": -0.9, "vCPU_hours": 0.35, "longest_run": "Our DFT code, r²SCANh relaxation (12 atoms, 49 k-points, 5 steps): 35 s on 16 vCPUs (Intel Xeon)", "notes_on_the_results": {"notes": ["Its formation energy is from fcc Sr (space group Fm-3m, ferromagnetic in the lowest state that our search found in r²SCANh, unlike the real metal; the moments lower it by about 15 meV per atom), hcp Ti (space group P6_3/mmc) and O₂ molecules."]}}]}, "without_a_value": [{"methods": ["AM05 in VASP"], "why": "It ran, and gave no value of this that we count. Its report says: Elemental O couldn't be calculated in AM05, so there is no formation energy."}, {"methods": ["r²SCAN-L in VASP"], "why": "Our set-up doesn't run it."}, {"methods": ["OFR2 in VASP"], "why": "Our set-up doesn't run it."}]}